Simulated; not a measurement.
{"subject": "a clean grain boundary", "material": "Os (hcp)", "boundary": "Σ7 (21-30)[0001] symmetric tilt boundary", "method": "Plane-wave PAW DFT in our DFT code, at 0 K, without vibrations or spin–orbit coupling. The cell is a periodic bicrystal of 56 atoms, with two equivalent boundaries about 13 Å apart. r²SCAN relaxed its atoms (to 0.01 eV/Å, from a shaken start in place of the program's test for saddles) and its third vector, with the other two held at r²SCAN's bulk lattice. The boundary's energy is the bicrystal's excess over the perfect crystal, on the same k-points in the plane. The work of separation is the energy to part one boundary into two faces in the same repeat, so it has no plastic work and no larger reconstruction. The faces are as the cut leaves them, and may keep part of the boundary. r²SCAN relaxed the faces on a coarser mesh, and their energy is on the bicrystal's. The values in PBEsol and RPBE are single points on r²SCAN's structures, scaled evenly to each method's own bulk volume. The bicrystal's mesh has 100 k-points, a Gaussian smearing of 0.15 eV is extrapolated to none, and the smooth cutoff's middle is 540 eV in r²SCAN, 450 eV in PBEsol and 450 eV in RPBE. The search for lower electronic states was on for these energies.", "search": "Potentials only proposed the structures. 545 trials, many with annealing, varied the grains' slide and the boundary's number of atoms, in repeats of up to 2 coincidence cells. Most ran on the learned potential NEP89, and the learned potential PET-MAD ranked the best. The first two searches, which were independent, ended on the same energy. r²SCAN relaxed 5 candidates, and this is the lowest that ended soundly, or the simplest within 0.003 J/m² plus 0.7% of it. The cut is the weakest that the potential found among 37 flat and wavy ones.", "lab_check": "This sort missed its lab check, of clean boundaries in metals. The median of three of our higher-energy boundaries stood for a polycrystal. The energies were measured hot, and ours are at 0 K. Works of separation are unchecked.", "our_tests": "These are of samples from all our crystals. Of 62 boundaries searched again, about three times as long and from other seeds, 4 fell by 3 to 5% in energy and no other by over 1%. In 30, grains 1.7 times as thick changed the energy by 1.3% on average (at most 6.5%), and the excess volume by 0.03 Å (10% of its mean). Relaxing 13 again, with no symmetry and the program's own tolerances and test for saddles, left 12 within 0.5%, while one grain of the other transformed. On six, VASP's r²SCAN was within 3% of our DFT code's in the work of separation, and in the energy within 4%, or 0.003 J/m² for a twin of 0.02.", "geometry": {"relation": "The upper grain is the lower one turned by 180° about the boundary's normal.", "disorientation_deg": 21.8, "lower_grain's_directions": {"x": "[0001]", "y": "[4-510]"}, "r²SCAN_lattice_constants_A": [2.738, 2.738, 4.318], "in_series": ["symmetric tilt about [0001], at 21.8° (the tilt angle, which is 0° on (11-20))", "twins by 180° about the boundary's normal"]}, "boundary_energy_J_m2": {"r²SCAN": 2.336, "PBEsol": 2.471, "RPBE": 2.166}, "work_of_separation_J_m2": {"r²SCAN": 6.14, "PBEsol": 6.48, "RPBE": 5.31}, "agreement": "The methods agree on the sign of the boundary's energy, and span 13% of r²SCAN's value. The methods agree on the sign of the work of separation, and span 19% of r²SCAN's value.", "r²SCAN_plain_faces": {"about": "r²SCAN relaxed the perfect crystal's slab, 14 Å thick or more and in its smallest repeat, at the flat cut on this plane that the potential found weakest. Where the grains' planes differ, it's the mean of their two slabs. The work to those faces is the work of that cleaving less the boundary's energy.", "work_of_cleaving_the_perfect_crystal_J_m2": 8.51, "work_of_separation_to_those_faces_J_m2": 6.17}, "r²SCAN_form": {"about": "A bond joins atoms within 3.28 Å. An atom is disturbed if its nearest shells, of twelve or more atoms, lie, as a root mean square, over a tenth of the shortest bond from their places in either grain. A hole's radius is the distance from its middle to the nearest nucleus. Counts are for one boundary.", "excess_volume_A3_per_A2": 0.27, "repeat_in_coincidence_cells": 1, "repeat's_area_A2": 31.3, "the_boundary's_plane_is": "no mirror or glide plane", "disturbed_atoms_per_nm2": 38.4, "net_bonds_missing_per_nm2": 19.2, "bonds_cut_in_separation_per_nm2": 38.4, "shortest_distances_A": {"bicrystal": {"Os–Os": 2.46}, "bulk": {"Os–Os": 2.68}}, "roomiest_hole's_radius_A": {"bicrystal": 2.11, "bulk": 1.91}}, "r²SCAN_sites": {"about": "The 6 most disturbed of the boundary's unlike sites, and then the bulk's.", "columns": ["element", "height_over_the_boundary_A", "in_each_repeat", "bonds", "shortest_bond_A", "mean_bond_A", "voronoi_volume_A3", "bader_charge_e"], "rows": [["Os", 0.43, 2, 11, 2.46, 2.76, 15.5, 0.02], ["Os", 0.76, 2, 10, 2.58, 2.69, 15.4, 0.0], ["Os", 1.46, 2, 10, 2.46, 2.63, 14.1, -0.05], ["Os", 1.67, 2, 11, 2.62, 2.69, 14.6, 0.01], ["Os", 2.52, 2, 12, 2.63, 2.74, 14.5, 0.02], ["Os", 2.19, 2, 12, 2.62, 2.74, 14.7, -0.01], ["Os", "bulk", null, 12, 2.68, 2.71, 14.0, 0.0]]}, "r²SCAN_other_forms": [{"repeat_in_coincidence_cells": 1, "boundary_energy_J_m2": 2.337, "excess_volume_A3_per_A2": 0.32}, {"repeat_in_coincidence_cells": 2, "boundary_energy_J_m2": 2.358, "excess_volume_A3_per_A2": 0.34}], "r²SCAN_structure": {"about": "The relaxed bicrystal, in Cartesian Å. One boundary lies at z = 12.82, and the other at about 0.", "cell": [[4.318, 0.0, 0.0], [0.0, 7.244, 0.0], [0.0, 0.0, 25.639]], "atoms": ["Os 1.56 3.22 0.43", "Os 3.66 4.91 0.76", "Os 1.58 0.83 1.46", "Os 3.71 2.33 1.67", "Os 1.52 5.43 2.19", "Os 3.70 6.94 2.52", "Os 1.54 2.86 3.14", "Os 3.69 4.39 3.40", "Os 1.55 0.25 4.04", "Os 3.71 1.81 4.32", "Os 1.54 4.93 4.89", "Os 3.70 6.48 5.20", "Os 1.54 2.33 5.82", "Os 3.70 3.89 6.11", "Os 1.54 6.98 6.71", "Os 3.70 1.29 7.00", "Os 1.55 4.39 7.62", "Os 3.70 5.94 7.93", "Os 1.55 1.81 8.50", "Os 3.71 3.37 8.78", "Os 1.53 6.48 9.42", "Os 3.70 0.76 9.67", "Os 1.55 3.92 10.30", "Os 3.68 5.44 10.63", "Os 1.55 1.29 11.15", "Os 3.73 2.80 11.36", "Os 1.50 5.96 12.06", "Os 3.72 0.40 12.39", "Os 2.76 4.02 13.25", "Os 0.66 2.33 13.58", "Os 2.74 6.42 14.28", "Os 0.61 4.92 14.49", "Os 2.79 1.81 15.01", "Os 0.61 0.30 15.34", "Os 2.78 4.38 15.96", "Os 0.62 2.86 16.22", "Os 2.77 7.00 16.86", "Os 0.61 5.43 17.14", "Os 2.78 2.32 17.71", "Os 0.61 0.77 18.02", "Os 2.77 4.91 18.64", "Os 0.62 3.35 18.93", "Os 2.78 0.27 19.53", "Os 0.61 5.95 19.82", "Os 2.77 2.85 20.44", "Os 0.62 1.31 20.75", "Os 2.77 5.43 21.32", "Os 0.61 3.87 21.60", "Os 2.78 0.76 22.23", "Os 0.62 6.49 22.49", "Os 2.77 3.32 23.12", "Os 0.64 1.81 23.45", "Os 2.77 5.95 23.97", "Os 0.58 4.45 24.18", "Os 2.82 1.29 24.88", "Os 0.60 6.84 25.21"]}, "notes_on_the_results": {"doubts": ["In r²SCAN and RPBE the cleaved cell is spin-polarised."]}, "run_times": ["search for the boundary's low forms, on the learned potential NEP89 (in LAMMPS) and the learned potential PET-MAD, 2 runs: 298 to 403 s each on 16 vCPUs (AMD EPYC, Intel Xeon).", "r²SCAN relaxation of the bulk, in our DFT code (2 atoms): 34 s on 16 vCPUs (AMD EPYC).", "r²SCAN relaxation of one form of the boundary, with single points of it and of the perfect crystal, in our DFT code, 5 runs (54 to 104 atoms): 192 to 857 s each on 16 vCPUs (AMD EPYC 9755, AMD EPYC 9R45, Intel Xeon, Intel Xeon 6975P-C).", "r²SCAN single points of the bicrystal and the perfect crystal, in our DFT code (56 atoms): 2,493 s on 16 vCPUs (Intel Xeon).", "search for the weakest cut, on the learned potential PET-MAD (56 atoms): 75 s on 16 vCPUs (AMD EPYC).", "r²SCAN relaxation and single point of the cleaved cell, in our DFT code (56 atoms): 9,454 s on 16 vCPUs (Intel Xeon).", "PBEsol relaxation of the bulk, in our DFT code (2 atoms): 21 s on 16 vCPUs (AMD EPYC).", "PBEsol single points of the bicrystal and the perfect crystal, in our DFT code (56 atoms): 27 s on one H100.", "PBEsol single point of the cleaved cell, in our DFT code (56 atoms): 40 s on one H100.", "RPBE relaxation of the bulk, in our DFT code (2 atoms): 18 s on 16 vCPUs (AMD EPYC).", "RPBE single points of the bicrystal and the perfect crystal, in our DFT code (56 atoms): 35 s on one H100.", "RPBE single point of the cleaved cell, in our DFT code (56 atoms): 33 s on one H100.", "r²SCAN single points of the bicrystal and the perfect crystal, in our DFT code, 2 runs (54 to 104 atoms): 39 to 62 s each on one H100.", "search for the perfect crystal's weakest flat cut, on the learned potential PET-MAD (32 atoms): 20 s on 8 vCPUs (Intel Xeon).", "r²SCAN relaxation and single point of the cleaved cell, in our DFT code (32 atoms): 93 s on one H100."]}